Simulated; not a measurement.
{"formula": "Cu6AuGa2", "space_group": "Immm", "property": "electric field gradients and quadrupole couplings", "method": {"name": "r²SCAN", "program": "dft", "known_error": "These runs use's own PAW data, which differ from the ground state's."}, "notes": ["The gradients are for atoms at rest. Vzz is the tensor's principal value of largest size. A coupling is the size of eQVzz/h, for the isotope's tabulated quadrupole moment Q (Stone, IAEA, INDC(NDS)-0833, 2021). A site's number counts its element's sites in the structure's order.", "Spin–orbit coupling is left out, which can move the gradients at and beside Au. In our tests it moved some heavy elements' by next to nothing, and Bi's in Bi₂Se₃ by over half."], "caution": "Some of these results are doubtful; see the notes after them.", "values": {"sites": {"Cu1": {"Vzz_1e21_V_per_m2": -4.34, "asymmetry": 0.23, "isotope": "63Cu", "quadrupole_coupling_size_MHz": 23.1, "highest_NQR_line_MHz": 11.6}, "Cu2": {"Vzz_1e21_V_per_m2": -2.59, "asymmetry": 0.07, "isotope": "63Cu", "quadrupole_coupling_size_MHz": 13.8, "highest_NQR_line_MHz": 6.89}, "Au": {"Vzz_1e21_V_per_m2": 20.0, "asymmetry": 0.21, "Vzz_axis": "along b", "isotope": "197Au", "quadrupole_coupling_size_MHz": 264, "highest_NQR_line_MHz": 133}, "Ga": {"Vzz_1e21_V_per_m2": -9.24, "asymmetry": 1.0, "isotope": "69Ga", "quadrupole_coupling_size_MHz": 38.2, "highest_NQR_line_MHz": 22.0}}}, "structure": {"cell": {"a": 4.034, "b": 4.986, "c": 12.031}, "sites": [["Cu", "4i", 0, 0, 0.2141], ["Cu", "8l", 0, 0.255, 0.3937], ["Au", "2a", 0, 0, 0], ["Ga", "4j", 0.5, 0, 0.3426]], "relaxed_in": "r²SCAN", "starting_structure": "a calculated one from the Alexandria database"}, "ground_state": {"method": "r²SCAN", "program": "dft", "energy_above_hull_meV_per_atom": 67, "magnetic_order": "none"}, "notes_on_the_results": {"notes": ["By Löwdin's projections in the DFT code, Au's d orbitals hold 9.68 electrons, and dxy + dx²−y² − (dxz + dyz)/2 − dz² is −0.03, with z along the axis of Vzz. These counts move charge from anions to cations, so they compare only between sites with like neighbours, and to about 0.03 electron. A positive imbalance makes Vzz more positive, but uneven p orbitals, which aren't counted, often outweigh it.", "The gradient at Au is less sure than the known error says. Those of linear gold(I) were 11 to 38% too small, and those of square-planar gold(III) up to 1.9 mm/s off, most of all where the measured one is near zero.", "At Cu1, Cu2 and Ga, a coarser mesh of k-points may change the gradient by up to a quarter, or by 0.04 × 10²¹ V/m² where it is small.", "Where the asymmetry is near 1, Vzz's sign and axis say little."]}, "run_times": {"this_property": ["r²SCAN single point with electric field gradients (9 atoms, 3,200 k-points): 5.7 min on 4 vCPUs (Intel Xeon).", "r²SCAN single point with electric field gradients on a coarser k-mesh as a check (9 atoms, 1,536 k-points): 1.8 min on 4 vCPUs (Intel Xeon).", "r²SCAN single point (9 atoms, 768 k-points): 27 s on 4 vCPUs (AMD EPYC).", "Together these used 32 vCPU-minutes."]}}